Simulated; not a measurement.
{"material": "amorphous Hf₀.₇Al₀.₃O₁.₈₅ on 4H-SiC", "family": "amorphous insulators on GaN and silicon carbide", "design": {"channel": "4H-SiC", "host": "Hf", "guest": "Al", "share": 0.3, "nitrogen": 0}, "what": "one periodic stack of amorphous Hf₀.₇Al₀.₃O₁.₈₅ and 4H-SiC(0001), with two interfaces", "formula": "Al10Hf24C120H24O75Si120", "method": "Quenched from the melt with the learned potential PET-MAD, and partly relaxed in r²SCAN with the channel's inner planes held. The barriers use this stack's line-up, HSE06 edges for the channel, and dielectric-dependent PBE0 edges for the vibrating glass. The channel is two mirrored halves, whose backs are capped with hydrogen and face each other across a gap.", "check_against_measurements": {"summary": "Barriers for holes were compared with 18 photoemission values from three groups, mostly of simple oxides on GaN. A change of insulator within one group's values was 0.63 eV off, against 1.03 eV for predicting no change, but among the metal oxides alone it was hardly better than predicting no change. Barriers for electrons failed the same check (1.6 eV off, no better than no change), and oxynitrides, the interface's own dipole and the other properties are unchecked.", "properties": {"barrier for holes": {"bar": "missed, with an error in a change of 0.63 eV, where 0.5 was allowed and predicting no change gives 1.03", "least_change_taken_as_resolved": "0.65 eV"}}, "failed": {"barrier for electrons": "an error in a change of 1.63 eV, against a bar of 0.50 and 1.60 for predicting no change"}}, "known_limit": "Against 12 measured cases on GaN and SiC, ten of this method's conduction edges were within about 0.8 eV, as often high as low. MgO's was about 3 eV too low, and that of an oxide of Al and Ti 1.5 eV too high. So a change in the barrier for electrons between insulators was no better than predicting none.", "caveats": ["By our own rule, a cell is partly crystallised if its cations' strongest Bragg peak is over half a perfect crystal's. Glassy ones have 0.15 to 0.4 of it, and some lie between.", "The hybrid's gaps of these glasses can miss those of real films by about 2 eV either way. Silica's is 9.9 eV against a measured 8.9 (Afanas'ev and Stesmans, 2000), and MgO's barriers on GaN are 2.3 eV for holes and 0.1 for electrons, against a measured 1.2 and 2.8 (Supardan and colleagues, 2019)."], "against_photoemission": "This very pair wasn't compared. In the check's Al₂Hf₂O₇ on 4H-SiC, the insulator's conduction edge over the channel's valence edge is 0.24 eV below one group's measured value, and the barrier for holes is 1.01 eV above one group's measured value. This design may miss by another amount.", "quench_ps": 13.8, "partly_crystallised": false, "strongest_bragg_peak_of_the_cations": 0.248, "barriers_ev": {"electrons": 1.045, "holes": 2.197}, "r2scan_gap_at_one_k_point_ev": 2.95, "largest_force_left_ev_angstrom": 0.075, "structure_from_learned_potential": {"lattice_angstrom": [[9.228, 5.328, 0.0], [-9.228, 5.328, 0.0], [0.0, 0.0, 43.36]], "sites_fractional": [["Si", 0.0012, 0.5031, 0.632], ["Si", 0.1692, 0.8385, 0.6329], ["Si", 0.9994, 0.006, 0.632], ["Si", 0.1686, 0.3361, 0.6314], ["Si", 0.3356, 0.6662, 0.6328], ["Si", 0.3348, 0.1684, 0.6316], ["Si", 0.4991, 0.4998, 0.6331], ["Si", 0.6661, 0.8355, 0.6327], ["Si", 0.4999, 0.0003, 0.631], ["Si", 0.6682, 0.3359, 0.633], ["Si", 0.8364, 0.6709, 0.6323], ["Si", 0.8344, 0.1693, 0.632], ["C", 0.1697, 0.6705, 0.6187], ["C", 0.3338, 0.0011, 0.6173], ["C", 0.167, 0.1687, 0.6175], ["C", 0.3344, 0.5014, 0.6174], ["C", 0.5005, 0.8327, 0.6176], ["C", 0.5017, 0.3355, 0.618], ["C", 0.6675, 0.6685, 0.619], ["C", 0.8315, 0.0007, 0.6175], ["C", 0.6673, 0.1686, 0.618], ["C", 0.8346, 0.5033, 0.618], ["C", 0.0022, 0.8384, 0.6182], ["C", 0.0013, 0.3363, 0.6176], ["Si", 0.1674, 0.6674, 0.5744], ["Si", 0.3331, 0.9998, 0.5739], ["Si", 0.1665, 0.1669, 0.5739], ["Si", 0.3335, 0.5003, 0.574], ["Si", 0.5001, 0.8328, 0.574], ["Si", 0.5005, 0.3339, 0.5743], ["Si", 0.6667, 0.6669, 0.5745], ["Si", 0.8326, 0.9998, 0.574], ["Si", 0.6667, 0.1671, 0.5742], ["Si", 0.8333, 0.5005, 0.5742], ["Si", 0.0005, 0.8343, 0.5742], ["Si", 0.0002, 0.3339, 0.574], ["C", 0.1667, 0.5, 0.5596], ["C", 0.3333, 0.8333, 0.5596], ["C", 0.1667, 1.0, 0.5596], ["C", 0.3333, 0.3333, 0.5596], ["C", 0.5, 0.6667, 0.5596], ["C", 0.5, 0.1667, 0.5596], ["C", 0.6667, 0.5, 0.5596], ["C", 0.8333, 0.8333, 0.5596], ["C", 0.6667, 1.0, 0.5596], ["C", 0.8333, 0.3333, 0.5596], ["C", 0.0, 0.6667, 0.5596], ["C", 0.0, 0.1667, 0.5596], ["Si", 0.1667, 0.5, 0.5159], ["Si", 0.3333, 0.8333, 0.5159], ["Si", 0.1667, 1.0, 0.5159], ["Si", 0.3333, 0.3333, 0.5159], ["Si", 0.5, 0.6667, 0.5159], ["Si", 0.5, 0.1667, 0.5159], ["Si", 0.6667, 0.5, 0.5159], ["Si", 0.8333, 0.8333, 0.5159], ["Si", 0.6667, 1.0, 0.5159], ["Si", 0.8333, 0.3333, 0.5159], ["Si", 0.0, 0.6667, 0.5159], ["Si", 0.0, 0.1667, 0.5159], ["C", 0.1667, 0.6667, 0.5013], ["C", 0.3333, 0.0, 0.5013], ["C", 0.1667, 0.1667, 0.5013], ["C", 0.3333, 0.5, 0.5013], ["C", 0.5, 0.8333, 0.5013], ["C", 0.5, 0.3333, 0.5013], ["C", 0.6667, 0.6667, 0.5013], ["C", 0.8333, 0.0, 0.5013], ["C", 0.6667, 0.1667, 0.5013], ["C", 0.8333, 0.5, 0.5013], ["C", 0.0, 0.8333, 0.5013], ["C", 0.0, 0.3333, 0.5013], ["Si", 0.1667, 0.6667, 0.4578], ["Si", 0.3333, 0.0, 0.4578], ["Si", 0.1667, 0.1667, 0.4578], ["Si", 0.3333, 0.5, 0.4578], ["Si", 0.5, 0.8333, 0.4578], ["Si", 0.5, 0.3333, 0.4578], ["Si", 0.6667, 0.6667, 0.4578], ["Si", 0.8333, 0.0, 0.4578], ["Si", 0.6667, 0.1667, 0.4578], ["Si", 0.8333, 0.5, 0.4578], ["Si", 0.0, 0.8333, 0.4578], ["Si", 0.0, 0.3333, 0.4578], ["C", 1.0, 0.5, 0.4434], ["C", 0.1667, 0.8333, 0.4434], ["C", 0.0, 0.0, 0.4434], ["C", 0.1667, 0.3333, 0.4434], ["C", 0.3333, 0.6667, 0.4434], ["C", 0.3333, 0.1667, 0.4434], ["C", 0.5, 0.5, 0.4434], ["C", 0.6667, 0.8333, 0.4434], ["C", 0.5, 1.0, 0.4434], ["C", 0.6667, 0.3333, 0.4434], ["C", 0.8333, 0.6667, 0.4434], ["C", 0.8333, 0.1667, 0.4434], ["Si", 1.0, 0.5, 0.3997], ["Si", 0.1667, 0.8333, 0.3997], ["Si", 0.0, 0.0, 0.3997], ["Si", 0.1667, 0.3333, 0.3997], ["Si", 0.3333, 0.6667, 0.3997], ["Si", 0.3333, 0.1667, 0.3997], ["Si", 0.5, 0.5, 0.3997], ["Si", 0.6667, 0.8333, 0.3997], ["Si", 0.5, 1.0, 0.3997], ["Si", 0.6667, 0.3333, 0.3997], ["Si", 0.8333, 0.6667, 0.3997], ["Si", 0.8333, 0.1667, 0.3997], ["C", 0.1667, 0.6667, 0.3852], ["C", 0.3333, 0.0, 0.3852], ["C", 0.1667, 0.1667, 0.3852], ["C", 0.3333, 0.5, 0.3852], ["C", 0.5, 0.8333, 0.3852], ["C", 0.5, 0.3333, 0.3852], ["C", 0.6667, 0.6667, 0.3852], ["C", 0.8333, 0.0, 0.3852], ["C", 0.6667, 0.1667, 0.3852], ["C", 0.8333, 0.5, 0.3852], ["C", 0.0, 0.8333, 0.3852], ["C", 0.0, 0.3333, 0.3852], ["H", 0.1667, 0.6667, 0.3605], ["H", 0.3333, 0.0, 0.3605], ["H", 0.1667, 0.1667, 0.3605], ["H", 0.3333, 0.5, 0.3605], ["H", 0.5, 0.8333, 0.3605], ["H", 0.5, 0.3333, 0.3605], ["H", 0.6667, 0.6667, 0.3605], ["H", 0.8333, 0.0, 0.3605], ["H", 0.6667, 0.1667, 0.3605], ["H", 0.8333, 0.5, 0.3605], ["H", 0.0, 0.8333, 0.3605], ["H", 0.0, 0.3333, 0.3605], ["Si", 0.0014, 0.4989, 0.9989], ["Si", 0.1697, 0.8345, 0.9996], ["Si", 0.0012, 0.9993, 0.9998], ["Si", 0.1626, 0.3282, 0.999], ["Si", 0.3321, 0.6625, 0.9991], ["Si", 0.3356, 0.164, 0.0003], ["Si", 0.5061, 0.5028, 0.0002], ["Si", 0.6655, 0.833, 0.0001], ["Si", 0.5031, 0.0002, 0.0003], ["Si", 0.6708, 0.3356, 0.9998], ["Si", 0.8382, 0.6679, 0.9996], ["Si", 0.8343, 0.1647, 0.9993], ["C", 0.168, 0.6659, 0.0136], ["C", 0.3368, 0.9995, 0.0149], ["C", 0.1686, 0.1658, 0.014], ["C", 0.3333, 0.4965, 0.0133], ["C", 0.4979, 0.8307, 0.0142], ["C", 0.5024, 0.3337, 0.0139], ["C", 0.6706, 0.6691, 0.0146], ["C", 0.8338, 0.9987, 0.0142], ["C", 0.6695, 0.1679, 0.0141], ["C", 0.8359, 0.5002, 0.0142], ["C", 0.0027, 0.8344, 0.0143], ["C", 0.9992, 0.3315, 0.0143], ["Si", 0.167, 0.6666, 0.0576], ["Si", 0.3339, 0.9998, 0.0582], ["Si", 0.167, 0.1667, 0.0578], ["Si", 0.333, 0.4992, 0.0575], ["Si", 0.499, 0.8326, 0.058], ["Si", 0.5004, 0.3335, 0.0579], ["Si", 0.6676, 0.6674, 0.058], ["Si", 0.8334, 0.9997, 0.0579], ["Si", 0.6675, 0.1672, 0.0579], ["Si", 0.8339, 0.4999, 0.0578], ["Si", 0.0003, 0.8336, 0.0579], ["Si", 0.9996, 0.3329, 0.0578], ["C", 0.1667, 0.5, 0.0725], ["C", 0.3333, 0.8333, 0.0725], ["C", 0.1667, 1.0, 0.0725], ["C", 0.3333, 0.3333, 0.0725], ["C", 0.5, 0.6667, 0.0725], ["C", 0.5, 0.1667, 0.0725], ["C", 0.6667, 0.5, 0.0725], ["C", 0.8333, 0.8333, 0.0725], ["C", 0.6667, 1.0, 0.0725], ["C", 0.8333, 0.3333, 0.0725], ["C", 0.0, 0.6667, 0.0725], ["C", 0.0, 0.1667, 0.0725], ["Si", 0.1667, 0.5, 0.1161], ["Si", 0.3333, 0.8333, 0.1161], ["Si", 0.1667, 1.0, 0.1161], ["Si", 0.3333, 0.3333, 0.1161], ["Si", 0.5, 0.6667, 0.1161], ["Si", 0.5, 0.1667, 0.1161], ["Si", 0.6667, 0.5, 0.1161], ["Si", 0.8333, 0.8333, 0.1161], ["Si", 0.6667, 1.0, 0.1161], ["Si", 0.8333, 0.3333, 0.1161], ["Si", 0.0, 0.6667, 0.1161], ["Si", 0.0, 0.1667, 0.1161], ["C", 0.1667, 0.6667, 0.1307], ["C", 0.3333, 0.0, 0.1307], ["C", 0.1667, 0.1667, 0.1307], ["C", 0.3333, 0.5, 0.1307], ["C", 0.5, 0.8333, 0.1307], ["C", 0.5, 0.3333, 0.1307], ["C", 0.6667, 0.6667, 0.1307], ["C", 0.8333, 0.0, 0.1307], ["C", 0.6667, 0.1667, 0.1307], ["C", 0.8333, 0.5, 0.1307], ["C", 0.0, 0.8333, 0.1307], ["C", 0.0, 0.3333, 0.1307], ["Si", 0.1667, 0.6667, 0.1742], ["Si", 0.3333, 0.0, 0.1742], ["Si", 0.1667, 0.1667, 0.1742], ["Si", 0.3333, 0.5, 0.1742], ["Si", 0.5, 0.8333, 0.1742], ["Si", 0.5, 0.3333, 0.1742], ["Si", 0.6667, 0.6667, 0.1742], ["Si", 0.8333, 0.0, 0.1742], ["Si", 0.6667, 0.1667, 0.1742], ["Si", 0.8333, 0.5, 0.1742], ["Si", 0.0, 0.8333, 0.1742], ["Si", 0.0, 0.3333, 0.1742], ["C", 1.0, 0.5, 0.1886], ["C", 0.1667, 0.8333, 0.1886], ["C", 0.0, 0.0, 0.1886], ["C", 0.1667, 0.3333, 0.1886], ["C", 0.3333, 0.6667, 0.1886], ["C", 0.3333, 0.1667, 0.1886], ["C", 0.5, 0.5, 0.1886], ["C", 0.6667, 0.8333, 0.1886], ["C", 0.5, 1.0, 0.1886], ["C", 0.6667, 0.3333, 0.1886], ["C", 0.8333, 0.6667, 0.1886], ["C", 0.8333, 0.1667, 0.1886], ["Si", 1.0, 0.5, 0.2323], ["Si", 0.1667, 0.8333, 0.2323], ["Si", 0.0, 0.0, 0.2323], ["Si", 0.1667, 0.3333, 0.2323], ["Si", 0.3333, 0.6667, 0.2323], ["Si", 0.3333, 0.1667, 0.2323], ["Si", 0.5, 0.5, 0.2323], ["Si", 0.6667, 0.8333, 0.2323], ["Si", 0.5, 1.0, 0.2323], ["Si", 0.6667, 0.3333, 0.2323], ["Si", 0.8333, 0.6667, 0.2323], ["Si", 0.8333, 0.1667, 0.2323], ["C", 0.1667, 0.6667, 0.2468], ["C", 0.3333, 0.0, 0.2468], ["C", 0.1667, 0.1667, 0.2468], ["C", 0.3333, 0.5, 0.2468], ["C", 0.5, 0.8333, 0.2468], ["C", 0.5, 0.3333, 0.2468], ["C", 0.6667, 0.6667, 0.2468], ["C", 0.8333, 0.0, 0.2468], ["C", 0.6667, 0.1667, 0.2468], ["C", 0.8333, 0.5, 0.2468], ["C", 0.0, 0.8333, 0.2468], ["C", 0.0, 0.3333, 0.2468], ["H", 0.1667, 0.6667, 0.2715], ["H", 0.3333, 0.0, 0.2715], ["H", 0.1667, 0.1667, 0.2715], ["H", 0.3333, 0.5, 0.2715], ["H", 0.5, 0.8333, 0.2715], ["H", 0.5, 0.3333, 0.2715], ["H", 0.6667, 0.6667, 0.2715], ["H", 0.8333, 0.0, 0.2715], ["H", 0.6667, 0.1667, 0.2715], ["H", 0.8333, 0.5, 0.2715], ["H", 0.0, 0.8333, 0.2715], ["H", 0.0, 0.3333, 0.2715], ["O", 0.0855, 0.5883, 0.7368], ["Hf", 0.839, 0.8436, 0.6978], ["Hf", 0.3245, 0.2885, 0.892], ["Hf", 0.1404, 0.4838, 0.9299], ["Al", 0.7411, 0.9908, 0.7612], ["Al", 0.6747, 0.9973, 0.9375], ["O", 0.0091, 0.0113, 0.9616], ["Al", 0.7068, 0.0101, 0.8254], ["O", 0.1734, 0.8484, 0.9624], ["O", 0.0043, 0.8271, 0.7218], ["O", 0.6255, 0.3125, 0.7595], ["Hf", 0.2738, 0.033, 0.7049], ["O", 0.0316, 0.3777, 0.8394], ["O", 0.5999, 0.5488, 0.8514], ["O", 0.064, 0.6943, 0.846], ["O", 0.8476, 0.1739, 0.6693], ["O", 0.5899, 0.0595, 0.8457], ["O", 0.4745, 0.272, 0.8595], ["O", 0.8232, 0.5408, 0.7244], ["O", 0.1356, 0.3136, 0.9613], ["Hf", 0.4048, 0.0774, 0.842], ["O", 0.5306, 0.525, 0.9626], ["O", 0.7039, 0.8821, 0.7953], ["O", 0.6047, 0.8342, 0.8514], ["O", 0.5978, 0.9666, 0.7369], ["O", 0.1721, 0.3385, 0.6697], ["O", 0.1436, 0.3835, 0.7262], ["O", 0.335, 0.0911, 0.9044], ["O", 0.8348, 0.0083, 0.9153], ["O", 0.3288, 0.1585, 0.6687], ["Al", 0.5264, 0.9384, 0.8787], ["O", 0.8512, 0.6905, 0.6708], ["O", 0.7275, 0.7582, 0.7351], ["Al", 0.0061, 0.2427, 0.8671], ["O", 0.8434, 0.6613, 0.9624], ["O", 0.0036, 0.5159, 0.6697], ["Al", 0.6598, 0.4265, 0.8596], ["O", 0.3344, 0.477, 0.9103], ["O", 0.485, 0.4967, 0.6704], ["O", 0.3297, 0.642, 0.9605], ["O", 0.3719, 0.864, 0.7854], ["O", 0.066, 0.8387, 0.8986], ["O", 0.709, 0.1114, 0.7888], ["Hf", 0.279, 0.6956, 0.7583], ["Hf", 0.1111, 0.1029, 0.7618], ["Hf", 0.463, 0.0475, 0.7608], ["O", 0.8307, 0.1457, 0.961], ["O", 0.2793, 0.2536, 0.7903], ["Hf", 0.495, 0.6504, 0.9327], ["O", 0.7554, 0.3972, 0.8283], ["O", 0.1663, 0.8435, 0.6717], ["O", 0.609, 0.087, 0.9083], ["O", 0.6651, 0.8389, 0.6724], ["O", 0.1929, 0.2844, 0.8551], ["O", 0.4928, 0.1425, 0.7164], ["Hf", 0.0214, 0.6595, 0.7005], ["O", 0.5243, 0.0147, 0.9623], ["O", 0.405, 0.6611, 0.7293], ["Hf", 0.7162, 0.5225, 0.9299], ["O", 0.3454, 0.8884, 0.8696], ["O", 0.5594, 0.8374, 0.9077], ["Hf", 0.5077, 0.1706, 0.9331], ["O", 0.1634, 0.5342, 0.7903], ["Hf", 0.1998, 0.3739, 0.8114], ["Hf", 0.4835, 0.388, 0.7745], ["Hf", 0.3403, 0.4777, 0.7024], ["Al", 0.0132, 0.3881, 0.7541], ["Hf", 0.4866, 0.8471, 0.6994], ["O", 0.8397, 0.8033, 0.8447], ["O", 0.2764, 0.05, 0.7546], ["Hf", 0.6123, 0.6797, 0.8195], ["O", 0.1583, 0.1391, 0.7168], ["O", 0.7779, 0.4785, 0.8912], ["Al", 0.1619, 0.7628, 0.881], ["O", 0.6465, 0.8369, 0.9623], ["O", 0.4348, 0.4145, 0.7341], ["O", 0.0087, 0.2971, 0.9062], ["O", 0.3172, 0.8562, 0.7231], ["O", 0.8697, 0.2833, 0.7248], ["O", 0.0467, 0.25, 0.7789], ["O", 0.6685, 0.3391, 0.9612], ["Hf", 0.7629, 0.8588, 0.8825], ["O", 0.4919, 0.9832, 0.6684], ["O", 0.9772, 0.6765, 0.7916], ["Hf", 0.705, 0.3189, 0.7143], ["Hf", 0.8513, 0.6947, 0.7577], ["O", 0.9847, 0.0153, 0.6703], ["Hf", 0.0164, 0.8374, 0.8229], ["Hf", 0.9792, 0.5135, 0.8187], ["O", 0.1701, 0.6291, 0.901], ["Hf", 0.9986, 0.2047, 0.7005], ["O", 0.2003, 0.0061, 0.8321], ["O", 0.8936, 0.0399, 0.7344], ["O", 0.9756, 0.9089, 0.7813], ["O", 0.3474, 0.6628, 0.6714], ["O", 0.8875, 0.3917, 0.7808], ["O", 0.3389, 0.1476, 0.9626], ["Al", 0.7053, 0.279, 0.7942], ["O", 0.6831, 0.6804, 0.9107], ["O", 0.5147, 0.3578, 0.9167], ["O", 0.4151, 0.5285, 0.8016], ["O", 0.1363, 0.1511, 0.9129], ["Al", 0.9913, 0.1548, 0.9363], ["O", 0.6744, 0.5806, 0.7861], ["O", 0.8596, 0.0757, 0.8528], ["Hf", 0.1509, 0.9774, 0.9318], ["O", 0.4978, 0.1707, 0.8013], ["O", 0.6777, 0.3411, 0.6704], ["O", 0.0095, 0.496, 0.9615]]}, "structure_after_r2scan": {"lattice_angstrom": [[9.228, 5.328, 0.0], [-9.228, 5.328, 0.0], [0.0, 0.0, 43.36]], "sites_fractional": [["Si", 0.9992, 0.502, 0.6319], ["Si", 0.1672, 0.8377, 0.6328], ["Si", 0.9975, 0.005, 0.632], ["Si", 0.1672, 0.3355, 0.6315], ["Si", 0.3335, 0.6657, 0.6327], ["Si", 0.333, 0.1674, 0.6318], ["Si", 0.4972, 0.4992, 0.6333], ["Si", 0.6644, 0.8353, 0.6326], ["Si", 0.498, 0.9997, 0.6311], ["Si", 0.6665, 0.335, 0.633], ["Si", 0.8342, 0.6701, 0.6323], ["Si", 0.833, 0.1688, 0.6319], ["C", 0.1678, 0.6697, 0.6186], ["C", 0.3323, 0.0008, 0.6173], ["C", 0.1657, 0.1682, 0.6177], ["C", 0.3329, 0.5009, 0.6175], ["C", 0.4989, 0.8326, 0.6176], ["C", 0.5001, 0.3348, 0.6182], ["C", 0.6657, 0.6679, 0.6191], ["C", 0.8303, 0.0005, 0.6175], ["C", 0.6658, 0.168, 0.6181], ["C", 0.8327, 0.5026, 0.618], ["C", 0.0005, 0.8376, 0.6182], ["C", 0.0002, 0.3357, 0.6176], ["Si", 0.1672, 0.6674, 0.5744], ["Si", 0.3328, 0.9998, 0.5739], ["Si", 0.1663, 0.1667, 0.574], ["Si", 0.3332, 0.5001, 0.5741], ["Si", 0.4999, 0.8328, 0.574], ["Si", 0.5001, 0.3337, 0.5744], ["Si", 0.6663, 0.6667, 0.5746], ["Si", 0.8324, 0.9997, 0.574], ["Si", 0.6665, 0.1669, 0.5743], ["Si", 0.8329, 0.5004, 0.5742], ["Si", 0.0003, 0.8343, 0.5743], ["Si", 0.0001, 0.3338, 0.5741], ["C", 0.1667, 0.5, 0.5596], ["C", 0.3333, 0.8333, 0.5596], ["C", 0.1667, 1.0, 0.5596], ["C", 0.3333, 0.3333, 0.5596], ["C", 0.5, 0.6667, 0.5596], ["C", 0.5, 0.1667, 0.5596], ["C", 0.6667, 0.5, 0.5596], ["C", 0.8333, 0.8333, 0.5596], ["C", 0.6667, 1.0, 0.5596], ["C", 0.8333, 0.3333, 0.5596], ["C", 0.0, 0.6667, 0.5596], ["C", 0.0, 0.1667, 0.5596], ["Si", 0.1667, 0.5, 0.5159], ["Si", 0.3333, 0.8333, 0.5159], ["Si", 0.1667, 1.0, 0.5159], ["Si", 0.3333, 0.3333, 0.5159], ["Si", 0.5, 0.6667, 0.5159], ["Si", 0.5, 0.1667, 0.5159], ["Si", 0.6667, 0.5, 0.5159], ["Si", 0.8333, 0.8333, 0.5159], ["Si", 0.6667, 1.0, 0.5159], ["Si", 0.8333, 0.3333, 0.5159], ["Si", 0.0, 0.6667, 0.5159], ["Si", 0.0, 0.1667, 0.5159], ["C", 0.1667, 0.6667, 0.5013], ["C", 0.3333, 0.0, 0.5013], ["C", 0.1667, 0.1667, 0.5013], ["C", 0.3333, 0.5, 0.5013], ["C", 0.5, 0.8333, 0.5013], ["C", 0.5, 0.3333, 0.5013], ["C", 0.6667, 0.6667, 0.5013], ["C", 0.8333, 0.0, 0.5013], ["C", 0.6667, 0.1667, 0.5013], ["C", 0.8333, 0.5, 0.5013], ["C", 0.0, 0.8333, 0.5013], ["C", 0.0, 0.3333, 0.5013], ["Si", 0.1667, 0.6667, 0.4578], ["Si", 0.3333, 0.0, 0.4578], ["Si", 0.1667, 0.1667, 0.4578], ["Si", 0.3333, 0.5, 0.4578], ["Si", 0.5, 0.8333, 0.4578], ["Si", 0.5, 0.3333, 0.4578], ["Si", 0.6667, 0.6667, 0.4578], ["Si", 0.8333, 0.0, 0.4578], ["Si", 0.6667, 0.1667, 0.4578], ["Si", 0.8333, 0.5, 0.4578], ["Si", 0.0, 0.8333, 0.4578], ["Si", 0.0, 0.3333, 0.4578], ["C", 1.0, 0.5, 0.4434], ["C", 0.1667, 0.8333, 0.4434], ["C", 0.0, 0.0, 0.4434], ["C", 0.1667, 0.3333, 0.4434], ["C", 0.3333, 0.6667, 0.4434], ["C", 0.3333, 0.1667, 0.4434], ["C", 0.5, 0.5, 0.4434], ["C", 0.6667, 0.8333, 0.4434], ["C", 0.5, 1.0, 0.4434], ["C", 0.6667, 0.3333, 0.4434], ["C", 0.8333, 0.6667, 0.4434], ["C", 0.8333, 0.1667, 0.4434], ["Si", 1.0, 0.5, 0.3997], ["Si", 0.1667, 0.8333, 0.3997], ["Si", 0.0, 0.0, 0.3997], ["Si", 0.1667, 0.3333, 0.3997], ["Si", 0.3333, 0.6667, 0.3997], ["Si", 0.3333, 0.1667, 0.3997], ["Si", 0.5, 0.5, 0.3997], ["Si", 0.6667, 0.8333, 0.3997], ["Si", 0.5, 1.0, 0.3997], ["Si", 0.6667, 0.3333, 0.3997], ["Si", 0.8333, 0.6667, 0.3997], ["Si", 0.8333, 0.1667, 0.3997], ["C", 0.1667, 0.6667, 0.3852], ["C", 0.3333, 0.0, 0.3852], ["C", 0.1667, 0.1667, 0.3852], ["C", 0.3333, 0.5, 0.3852], ["C", 0.5, 0.8333, 0.3852], ["C", 0.5, 0.3333, 0.3852], ["C", 0.6667, 0.6667, 0.3852], ["C", 0.8333, 0.0, 0.3852], ["C", 0.6667, 0.1667, 0.3852], ["C", 0.8333, 0.5, 0.3852], ["C", 0.0, 0.8333, 0.3852], ["C", 0.0, 0.3333, 0.3852], ["H", 0.1667, 0.6667, 0.3605], ["H", 0.3333, 0.0, 0.3605], ["H", 0.1667, 0.1667, 0.3605], ["H", 0.3333, 0.5, 0.3605], ["H", 0.5, 0.8333, 0.3605], ["H", 0.5, 0.3333, 0.3605], ["H", 0.6667, 0.6667, 0.3605], ["H", 0.8333, 0.0, 0.3605], ["H", 0.6667, 0.1667, 0.3605], ["H", 0.8333, 0.5, 0.3605], ["H", 0.0, 0.8333, 0.3605], ["H", 0.0, 0.3333, 0.3605], ["Si", 0.9997, 0.4973, 0.9991], ["Si", 0.1682, 0.833, 0.9995], ["Si", 0.9998, 0.9977, 0.9999], ["Si", 0.1611, 0.3267, 0.9991], ["Si", 0.3305, 0.661, 0.9992], ["Si", 0.334, 0.1621, 0.0003], ["Si", 0.5046, 0.5012, 0.0003], ["Si", 0.6644, 0.8316, 0.0002], ["Si", 0.5017, 0.9986, 0.0003], ["Si", 0.6692, 0.3336, 0.9999], ["Si", 0.8365, 0.6664, 0.9997], ["Si", 0.8329, 0.163, 0.9993], ["C", 0.1666, 0.6647, 0.0135], ["C", 0.3354, 0.9978, 0.0148], ["C", 0.1674, 0.1644, 0.014], ["C", 0.3321, 0.4951, 0.0132], ["C", 0.4968, 0.8295, 0.0142], ["C", 0.5008, 0.332, 0.0137], ["C", 0.6693, 0.6678, 0.0146], ["C", 0.8328, 0.9974, 0.0141], ["C", 0.6684, 0.1663, 0.014], ["C", 0.8345, 0.4987, 0.0142], ["C", 0.0014, 0.8329, 0.0142], ["C", 0.9979, 0.3301, 0.0142], ["Si", 0.1667, 0.6664, 0.0575], ["Si", 0.3337, 0.9993, 0.0581], ["Si", 0.1669, 0.1664, 0.0578], ["Si", 0.3327, 0.4987, 0.0575], ["Si", 0.4987, 0.8323, 0.0579], ["Si", 0.5, 0.3331, 0.0578], ["Si", 0.6675, 0.6673, 0.058], ["Si", 0.8333, 0.9993, 0.0579], ["Si", 0.6674, 0.167, 0.0579], ["Si", 0.8336, 0.4995, 0.0578], ["Si", 0.0001, 0.8333, 0.0578], ["Si", 0.9992, 0.3325, 0.0577], ["C", 0.1667, 0.5, 0.0725], ["C", 0.3333, 0.8333, 0.0725], ["C", 0.1667, 1.0, 0.0725], ["C", 0.3333, 0.3333, 0.0725], ["C", 0.5, 0.6667, 0.0725], ["C", 0.5, 0.1667, 0.0725], ["C", 0.6667, 0.5, 0.0725], ["C", 0.8333, 0.8333, 0.0725], ["C", 0.6667, 1.0, 0.0725], ["C", 0.8333, 0.3333, 0.0725], ["C", 0.0, 0.6667, 0.0725], ["C", 0.0, 0.1667, 0.0725], ["Si", 0.1667, 0.5, 0.1161], ["Si", 0.3333, 0.8333, 0.1161], ["Si", 0.1667, 1.0, 0.1161], ["Si", 0.3333, 0.3333, 0.1161], ["Si", 0.5, 0.6667, 0.1161], ["Si", 0.5, 0.1667, 0.1161], ["Si", 0.6667, 0.5, 0.1161], ["Si", 0.8333, 0.8333, 0.1161], ["Si", 0.6667, 1.0, 0.1161], ["Si", 0.8333, 0.3333, 0.1161], ["Si", 0.0, 0.6667, 0.1161], ["Si", 0.0, 0.1667, 0.1161], ["C", 0.1667, 0.6667, 0.1307], ["C", 0.3333, 0.0, 0.1307], ["C", 0.1667, 0.1667, 0.1307], ["C", 0.3333, 0.5, 0.1307], ["C", 0.5, 0.8333, 0.1307], ["C", 0.5, 0.3333, 0.1307], ["C", 0.6667, 0.6667, 0.1307], ["C", 0.8333, 0.0, 0.1307], ["C", 0.6667, 0.1667, 0.1307], ["C", 0.8333, 0.5, 0.1307], ["C", 0.0, 0.8333, 0.1307], ["C", 0.0, 0.3333, 0.1307], ["Si", 0.1667, 0.6667, 0.1742], ["Si", 0.3333, 0.0, 0.1742], ["Si", 0.1667, 0.1667, 0.1742], ["Si", 0.3333, 0.5, 0.1742], ["Si", 0.5, 0.8333, 0.1742], ["Si", 0.5, 0.3333, 0.1742], ["Si", 0.6667, 0.6667, 0.1742], ["Si", 0.8333, 0.0, 0.1742], ["Si", 0.6667, 0.1667, 0.1742], ["Si", 0.8333, 0.5, 0.1742], ["Si", 0.0, 0.8333, 0.1742], ["Si", 0.0, 0.3333, 0.1742], ["C", 1.0, 0.5, 0.1886], ["C", 0.1667, 0.8333, 0.1886], ["C", 0.0, 0.0, 0.1886], ["C", 0.1667, 0.3333, 0.1886], ["C", 0.3333, 0.6667, 0.1886], ["C", 0.3333, 0.1667, 0.1886], ["C", 0.5, 0.5, 0.1886], ["C", 0.6667, 0.8333, 0.1886], ["C", 0.5, 1.0, 0.1886], ["C", 0.6667, 0.3333, 0.1886], ["C", 0.8333, 0.6667, 0.1886], ["C", 0.8333, 0.1667, 0.1886], ["Si", 1.0, 0.5, 0.2323], ["Si", 0.1667, 0.8333, 0.2323], ["Si", 0.0, 0.0, 0.2323], ["Si", 0.1667, 0.3333, 0.2323], ["Si", 0.3333, 0.6667, 0.2323], ["Si", 0.3333, 0.1667, 0.2323], ["Si", 0.5, 0.5, 0.2323], ["Si", 0.6667, 0.8333, 0.2323], ["Si", 0.5, 1.0, 0.2323], ["Si", 0.6667, 0.3333, 0.2323], ["Si", 0.8333, 0.6667, 0.2323], ["Si", 0.8333, 0.1667, 0.2323], ["C", 0.1667, 0.6667, 0.2468], ["C", 0.3333, 0.0, 0.2468], ["C", 0.1667, 0.1667, 0.2468], ["C", 0.3333, 0.5, 0.2468], ["C", 0.5, 0.8333, 0.2468], ["C", 0.5, 0.3333, 0.2468], ["C", 0.6667, 0.6667, 0.2468], ["C", 0.8333, 0.0, 0.2468], ["C", 0.6667, 0.1667, 0.2468], ["C", 0.8333, 0.5, 0.2468], ["C", 0.0, 0.8333, 0.2468], ["C", 0.0, 0.3333, 0.2468], ["H", 0.1667, 0.6667, 0.2715], ["H", 0.3333, 0.0, 0.2715], ["H", 0.1667, 0.1667, 0.2715], ["H", 0.3333, 0.5, 0.2715], ["H", 0.5, 0.8333, 0.2715], ["H", 0.5, 0.3333, 0.2715], ["H", 0.6667, 0.6667, 0.2715], ["H", 0.8333, 0.0, 0.2715], ["H", 0.6667, 0.1667, 0.2715], ["H", 0.8333, 0.5, 0.2715], ["H", 0.0, 0.8333, 0.2715], ["H", 0.0, 0.3333, 0.2715], ["O", 0.0786, 0.5862, 0.7366], ["Hf", 0.8352, 0.8425, 0.6978], ["Hf", 0.3211, 0.2883, 0.8926], ["Hf", 0.1371, 0.4813, 0.9303], ["Al", 0.7369, 0.9874, 0.7611], ["Al", 0.6721, 0.9944, 0.9375], ["O", 0.0066, 0.0092, 0.9617], ["Al", 0.7047, 0.0076, 0.8255], ["O", 0.1714, 0.8465, 0.9622], ["O", 0.9997, 0.8239, 0.7217], ["O", 0.6214, 0.3081, 0.7596], ["Hf", 0.271, 0.0306, 0.7049], ["O", 0.0298, 0.377, 0.8397], ["O", 0.6031, 0.5505, 0.8512], ["O", 0.0615, 0.6915, 0.8459], ["O", 0.8453, 0.1731, 0.6693], ["O", 0.5849, 0.0544, 0.8453], ["O", 0.4714, 0.2729, 0.8595], ["O", 0.8169, 0.5373, 0.7242], ["O", 0.1329, 0.3113, 0.9613], ["Hf", 0.4017, 0.0759, 0.8432], ["O", 0.5287, 0.5226, 0.9626], ["O", 0.7013, 0.88, 0.7954], ["O", 0.6019, 0.8308, 0.8515], ["O", 0.593, 0.9619, 0.7369], ["O", 0.1695, 0.3371, 0.6699], ["O", 0.1403, 0.3825, 0.7266], ["O", 0.3328, 0.0886, 0.9041], ["O", 0.8327, 0.0041, 0.9153], ["O", 0.3265, 0.1572, 0.6689], ["Al", 0.5233, 0.934, 0.8786], ["O", 0.8482, 0.689, 0.6707], ["O", 0.7245, 0.7571, 0.7352], ["Al", 0.0029, 0.2412, 0.8673], ["O", 0.8406, 0.6602, 0.9624], ["O", 0.0003, 0.5137, 0.6696], ["Al", 0.6572, 0.4242, 0.8598], ["O", 0.3312, 0.4757, 0.9107], ["O", 0.4833, 0.497, 0.6707], ["O", 0.3271, 0.6403, 0.9606], ["O", 0.3652, 0.8587, 0.785], ["O", 0.0634, 0.8383, 0.8983], ["O", 0.7017, 0.107, 0.7886], ["Hf", 0.2732, 0.6917, 0.7575], ["Hf", 0.1086, 0.0999, 0.7619], ["Hf", 0.4598, 0.0442, 0.7612], ["O", 0.8284, 0.1428, 0.9609], ["O", 0.274, 0.2499, 0.7906], ["Hf", 0.4924, 0.6485, 0.9332], ["O", 0.7515, 0.3935, 0.8285], ["O", 0.1629, 0.8414, 0.6716], ["O", 0.6064, 0.0836, 0.908], ["O", 0.6624, 0.8379, 0.6722], ["O", 0.1887, 0.2807, 0.8555], ["O", 0.4895, 0.1383, 0.7166], ["Hf", 0.0154, 0.6568, 0.7], ["O", 0.5224, 0.012, 0.9622], ["O", 0.4011, 0.6574, 0.7291], ["Hf", 0.7137, 0.5193, 0.9303], ["O", 0.3414, 0.8836, 0.87], ["O", 0.5561, 0.8342, 0.9078], ["Hf", 0.5053, 0.1679, 0.9331], ["O", 0.1566, 0.5273, 0.7892], ["Hf", 0.1948, 0.3696, 0.8115], ["Hf", 0.4798, 0.3813, 0.7755], ["Hf", 0.3383, 0.4732, 0.7029], ["Al", 0.0098, 0.3868, 0.7546], ["Hf", 0.482, 0.8444, 0.6991], ["O", 0.8394, 0.8041, 0.8446], ["O", 0.2732, 0.047, 0.7545], ["Hf", 0.607, 0.6761, 0.8192], ["O", 0.1554, 0.1382, 0.717], ["O", 0.7744, 0.4741, 0.8915], ["Al", 0.1574, 0.7593, 0.8811], ["O", 0.6447, 0.8347, 0.9623], ["O", 0.4308, 0.4095, 0.7352], ["O", 0.005, 0.2943, 0.9065], ["O", 0.3126, 0.8529, 0.7228], ["O", 0.8661, 0.2819, 0.7249], ["O", 0.0412, 0.245, 0.7789], ["O", 0.6658, 0.336, 0.9612], ["Hf", 0.7598, 0.8532, 0.8827], ["O", 0.4882, 0.982, 0.6685], ["O", 0.9711, 0.6721, 0.7918], ["Hf", 0.7015, 0.3166, 0.7143], ["Hf", 0.8477, 0.6921, 0.7577], ["O", 0.9821, 0.0132, 0.6704], ["Hf", 0.0144, 0.8349, 0.823], ["Hf", 0.9749, 0.5103, 0.8188], ["O", 0.1637, 0.6246, 0.9011], ["Hf", 0.9958, 0.2042, 0.7005], ["O", 0.1997, 0.0028, 0.8315], ["O", 0.8887, 0.0366, 0.7338], ["O", 0.9738, 0.906, 0.7813], ["O", 0.3448, 0.6625, 0.6712], ["O", 0.8822, 0.3875, 0.781], ["O", 0.337, 0.1451, 0.9624], ["Al", 0.7011, 0.2759, 0.7945], ["O", 0.6781, 0.6747, 0.9105], ["O", 0.5119, 0.3553, 0.9168], ["O", 0.4096, 0.5237, 0.8028], ["O", 0.1342, 0.1494, 0.9133], ["Al", 0.9886, 0.1526, 0.9365], ["O", 0.6689, 0.5778, 0.7858], ["O", 0.8572, 0.0757, 0.8525], ["Hf", 0.1485, 0.9754, 0.9321], ["O", 0.4929, 0.1697, 0.8018], ["O", 0.6754, 0.3391, 0.6704], ["O", 0.0065, 0.4935, 0.9616]]}, "definitions": "The barrier for holes is the channel's valence edge less the insulator's, and that for electrons is the insulator's conduction edge less the channel's. By our own rule, the glass's valence edge passes over one filled level for every 20 anions, which in oxides usually puts it 0.2 to 0.7 eV under the highest, and with nitrogen can put it further. Its conduction edge passes over up to as many empty levels that are spread over fewer than ten atoms.", "run_times": ["r²SCAN and HSE06 on the channel's crystal (8 atoms): 8 s on 16 vCPUs (Intel Xeon).", "melt, quench and vibrations of the glass with PET-MAD, 6 runs (114 atoms): 2,317 to 2,909 s each on 4 vCPUs (AMD EPYC).", "r²SCAN relaxation of the glass in the DFT code, 6 runs (114 atoms): 196 to 564 s each on 16 vCPUs (AMD EPYC, Intel Xeon).", "levels of the glass in the DFT code, once with HSE06 and twice with dielectric-dependent PBE0, 6 runs (114 atoms): 466 to 752 s each on 16 vCPUs (AMD EPYC).", "melt and quench of the insulator on the channel with PET-MAD, 10 runs (277 atoms): 1,115 to 5,587 s each on 16 vCPUs (AMD EPYC, Intel Xeon).", "r²SCAN relaxation of the stack in the DFT code, 10 runs (373 atoms): 176 to 544 s each on 16 vCPUs (AMD EPYC, Intel Xeon)."]}